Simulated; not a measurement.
{"formula": "Ca3SiO", "space_group": "Imma", "property": "point defect", "of": {"defect": "interstitial Si"}, "method": {"name": "HSE06 supercell at one k-point, with the atoms held where r²SCAN left them after a search in PBEsol, and corrected for its size", "program": "VASP 6.6.1, with our DFT code for the band gap and the permittivities, and pydefect 0.10.1 for the correction", "known_error": "This sort of defect wasn't checked systematically, but donors' levels deeper than 0.1 eV were 0.3 eV from measured ones on average, and anion vacancies' 0.5 eV."}, "notes": ["Charges from +4 to −2 were calculated, in a supercell of 60 atoms whose images lie 11.5 Å apart. There, at one mean-value k-point, away from Γ, VASP relaxed 40 defect structures with PBEsol, and then, with r²SCAN, the best at each charge that the defect held. A relaxation stops, often at its first step in the second functional, once it is predicted to gain under 4 meV more in the first or 8 meV in the second, and that gain is counted. One that runs out of steps may have up to 50 meV left. The size correction (after Kumagai and Oba) uses a static permittivity of 28 to 32 by axis, from our DFT code's perturbation theory with r²SCAN. That functional gives this crystal a direct gap of only 0.30 eV, so the permittivity is a rough one, from a coarse k-mesh that avoids the points of high symmetry.", "Each charge's spin was chosen in PBEsol, at a k-point that splits degenerate levels, so a higher one may be the true one. Only its likeliest places were calculated, so a lower one may have been missed. Only the nearest neighbours are listed, so longer bonds may be left out.", "The remaining notes are on the crystal's structure and ground state.", "A measured crystal that otherwise matches it is reported with a distortion to a lower symmetry, which the calculated one lacks."], "caution": "Some of these results are doubtful; see the notes after them.", "structure": {"cell": {"a": 6.636, "b": 9.387, "c": 6.659}, "sites": [["Ca", "4e", 0, 0.25, 0.0361], ["Ca", "8g", 0.25, 0.5184, 0.25], ["Si", "4e", 0, 0.25, 0.501], ["O", "4a", 0, 0, 0]], "relaxed_in": "r²SCAN", "starting_structure": "a calculated one from the Materials Project"}, "values": {"host_band_gap_eV": 0.59, "stable_charges": null, "transition_levels": [{"charges": "0/-2", "above_valence_band_eV": null, "below_conduction_band_eV": null}]}, "ground_state": {"method": "r²SCAN", "program": "our DFT code", "energy_above_hull_meV_per_atom": 0, "magnetic_order": "none"}, "notes_on_the_results": {"notes": ["VASP then ran HSE06 on four of the defect's structures and on the perfect cell, with the atoms held. Those are the states that were stable in r²SCAN or might become so, and the hybrid hasn't tested any other charge. The valence-band top is the perfect cell's highest level, moved by r²SCAN's step from its k-point to the true top, and the gap of 0.6 eV is HSE06's by our DFT code.", "As the Fermi level rises through the gap, the defect's charge seems to go from 0 to −2. (0/−2) isn't settled: at a charge of −1, the search for a trapped hole found only one that has at most a quarter of its orbital on any one atom, and whose depth this method can't give. Such a carrier can still be a small polaron that one atom shares with its neighbours. By r²SCAN or r²SCAN+rVV10, with the self-interaction taken out, most that we examined had over two thirds of their orbital on seven atoms. Whatever that state's energy, the charges 0 and −2 cross 0.29 eV above the valence-band top and 0.30 eV below the conduction-band bottom. The charge of 0 may not be stable at all, since the state at a charge of −1 may lie lower. No positive state was found to be stable in the gap (though the crossing (+1/0) lies only 0.16 eV inside the valence band).", "Counting from the valence-band top, the study from r²SCAN's energies, in the same gap, has (0/−2) unsettled at 0.29 eV. Not all of that study's levels are settled.", "At a charge of 0, with two unpaired electrons and 53% of the atoms' spin on two Si, it has 1 Si at 2.18 Å, and one Si atom has moved 1.0 Å away from it. At a charge of −2, it has 1 Si at 2.28 Å, and one Si atom has moved 1.1 Å away from it.", "At a charge of +2, 0 and −2 at least one starting structure didn't settle, or rearranged the whole cell, and is left out.", "The remaining notes are on the crystal's structure and ground state.", "In r²SCAN, a gap as narrow as this crystal's is often half the real one, or less."]}, "run_times": {"this_property": ["Our DFT code, r²SCAN single point (10 atoms, 48 k-points): 4 s on 4 vCPUs (AMD EPYC).", "Our DFT code, HSE06 single point (10 atoms, 4×4×4 k-mesh): 19 s on 16 vCPUs (AMD EPYC).", "Our DFT code, r²SCAN single point with band energies (10 atoms, 108 k-points, bands at 4 k-points): 10 s on 4 vCPUs (AMD EPYC).", "Our DFT code, r²SCAN DFPT permittivity and Born charges with their ground state (10 atoms, 48 k-points): 64 s on 16 vCPUs (AMD EPYC).", "Our DFT code, r²SCAN DFPT Γ-point phonons with their ground state (10 atoms, 48 k-points): 5.3 min on 16 vCPUs (AMD EPYC).", "pydefect, finite-size charge corrections, 46 runs: 1 to 3 s each on 4 vCPUs (AMD EPYC), summing to 94 s.", "Its runs, timed or not, include those on the perfect crystal, and the semilocal search for the defect's structures."]}}